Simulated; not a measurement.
{"series": "XPS shifts: split H₂ molecules in amorphous In–Ga–Zn oxide (In:Ga:Zn = 2:1:2)", "what_changes": "the site", "about": "These values are gathered from the members' own records, and the series may have further members that aren't given here. A pair of members is compared in the methods that have both. The methods disagree on it if two put it in opposite orders, each by more than any stated margin, and it's otherwise too close to tell if one is within that margin. Signs are counted likewise. A percentage is null where the mean size is within the margin. Agreement between methods doesn't show that they're right.", "quantities": [{"quantity": "the change from the perfect film in the mean initial-state shift of the O other than a hydroxyl's within 4 Å of the defect at charge 0, in eV", "methods_and_checks": ["Plane-wave PAW DFT in VASP 6.6.1, with the potentials In_d, Ga_d_GW, Zn, O and H, at 450 eV, in a periodic amorphous cell of about 72 metal atoms, made self-consistent at the one k-point (¼, ¼, ¼). Each run begins with a rough one in PBEsol, which in a charged cell gives a BRMIX warning, as it starts from neutral atoms. Every run is a single point at a structure that r²SCAN relaxed in our DFT code, in a cell that a learned potential had quenched. A defect's structure is a minimum from a search about one site. It needn't be the lowest there, nor its charge the stable one. The cell has one defect for about 100 O, and a uniform background cancels any charge. Its O are matched to the perfect film's by the least movement, which also names any vacant site, and a distance from the defect is from the nearest of that site and its H. r²SCAN and LAK are meta-GGAs, and HSE06 is a screened hybrid. A shift is a core electron's binding energy, as XPS sees it, less its element's mean in the perfect cell. An initial-state shift has no hole, and is that of the depth of r²SCAN's 1s level, for the metals too. A shift with the hole comes from the cost in total energy of taking an electron from one atom's O 1s, In 3d, Ga 2p or Zn 2p shell and out of the cell, while the valence electrons relax, without spin, and the atoms and the other core electrons are held. That cost less the 1s level's depth is set against its mean over eight O, or two atoms of that metal, drawn at random from the perfect cell, and the difference is added to the initial-state shift. A defect's cell is aligned with the perfect one on the levels of the half of the atoms that lie furthest from the defect. The atoms described are any hydroxyl's O, the nearest metal to any H on metal and, where electrons are trapped, the nearby metal or pair of metals whose spheres gain most s electrons in r²SCAN. Beside an H, those must also match the metals that hold the electrons in our DFT code. If that leaves no O or no metal, the most changed one is added, which is that within 4 Å whose 1s level the defect moves most, up or down. In, Ga and Zn count as bonded to O within 2.65, 2.35 and 2.5 Å, and to H within 2.45, 2.2 and 2.25, and H to O within 1.3. An initial-state shift can have the wrong sign beside a defect: in our first 450 or so defects, r²SCAN's hole added 0.4 to 1.0 eV at a hydroxyl, and took 0.3 to 1.0 eV from a metal with trapped electrons, 0.2 ± 0.1 from a hydride's metal and 0.1 ± 0.2 from an O beside a vacancy. Beside a charged defect that was alone, with no free carriers, the shifts would be roughly 0.2 eV higher for each positive charge and lower for each negative one, which can be 100% of them, and that isn't added. The few drawn atoms leave the zero of the shifts with a hole unsure by about 0.04 eV, or 8% of a shift of 0.5 eV. In five defects' cells, a cutoff of 600 eV or four k-points moved r²SCAN's shifts by at most 0.01 eV, or 2% of their mean size. Between gases, such shifts were within about 5% of those of PySCF with all electrons, though each metal had only two or three gases. No larger cell was tried, and no second code has repeated a film. Against hydroxyls' measured O 1s shifts in eight crystalline hydroxides and oxyhydroxides, r²SCAN's were 14% (0.16 eV) off on average, mostly too small, which passes our bar of 25%. LAK's and HSE06's were 12% off. In amorphous InGaZnO₄, ZnGa₂O₄ and ZnAl₂O₄, seven separations of O 1s from a metal's line, less the same in that metal's own oxide, were 92% (0.23 eV) off in r²SCAN, which misses that bar, though the sources themselves scatter by 0.1 to 0.3 eV. The shifts of metal–metal bonds in GaSe and InSe had the right sign and were 33% too small, but are too few for a test. No shift at a vacancy or a hydride was checked."], "members": [{"member": "cell 3, site 156", "r²SCAN": -0.01}, {"member": "cell 6, site 149", "r²SCAN": -0.04}]}, {"quantity": "the change from the perfect film in the number of the cell's O other than a hydroxyl's with an initial-state shift of over +0.8 eV at charge 0", "methods_and_checks": ["Plane-wave PAW DFT in VASP 6.6.1, with the potentials In_d, Ga_d_GW, Zn, O and H, at 450 eV, in a periodic amorphous cell of about 72 metal atoms, made self-consistent at the one k-point (¼, ¼, ¼). Each run begins with a rough one in PBEsol, which in a charged cell gives a BRMIX warning, as it starts from neutral atoms. Every run is a single point at a structure that r²SCAN relaxed in our DFT code, in a cell that a learned potential had quenched. A defect's structure is a minimum from a search about one site. It needn't be the lowest there, nor its charge the stable one. The cell has one defect for about 100 O, and a uniform background cancels any charge. Its O are matched to the perfect film's by the least movement, which also names any vacant site, and a distance from the defect is from the nearest of that site and its H. r²SCAN and LAK are meta-GGAs, and HSE06 is a screened hybrid. A shift is a core electron's binding energy, as XPS sees it, less its element's mean in the perfect cell. An initial-state shift has no hole, and is that of the depth of r²SCAN's 1s level, for the metals too. A shift with the hole comes from the cost in total energy of taking an electron from one atom's O 1s, In 3d, Ga 2p or Zn 2p shell and out of the cell, while the valence electrons relax, without spin, and the atoms and the other core electrons are held. That cost less the 1s level's depth is set against its mean over eight O, or two atoms of that metal, drawn at random from the perfect cell, and the difference is added to the initial-state shift. A defect's cell is aligned with the perfect one on the levels of the half of the atoms that lie furthest from the defect. The atoms described are any hydroxyl's O, the nearest metal to any H on metal and, where electrons are trapped, the nearby metal or pair of metals whose spheres gain most s electrons in r²SCAN. Beside an H, those must also match the metals that hold the electrons in our DFT code. If that leaves no O or no metal, the most changed one is added, which is that within 4 Å whose 1s level the defect moves most, up or down. In, Ga and Zn count as bonded to O within 2.65, 2.35 and 2.5 Å, and to H within 2.45, 2.2 and 2.25, and H to O within 1.3. An initial-state shift can have the wrong sign beside a defect: in our first 450 or so defects, r²SCAN's hole added 0.4 to 1.0 eV at a hydroxyl, and took 0.3 to 1.0 eV from a metal with trapped electrons, 0.2 ± 0.1 from a hydride's metal and 0.1 ± 0.2 from an O beside a vacancy. Beside a charged defect that was alone, with no free carriers, the shifts would be roughly 0.2 eV higher for each positive charge and lower for each negative one, which can be 100% of them, and that isn't added. The few drawn atoms leave the zero of the shifts with a hole unsure by about 0.04 eV, or 8% of a shift of 0.5 eV. In five defects' cells, a cutoff of 600 eV or four k-points moved r²SCAN's shifts by at most 0.01 eV, or 2% of their mean size. Between gases, such shifts were within about 5% of those of PySCF with all electrons, though each metal had only two or three gases. No larger cell was tried, and no second code has repeated a film. Against hydroxyls' measured O 1s shifts in eight crystalline hydroxides and oxyhydroxides, r²SCAN's were 14% (0.16 eV) off on average, mostly too small, which passes our bar of 25%. LAK's and HSE06's were 12% off. In amorphous InGaZnO₄, ZnGa₂O₄ and ZnAl₂O₄, seven separations of O 1s from a metal's line, less the same in that metal's own oxide, were 92% (0.23 eV) off in r²SCAN, which misses that bar, though the sources themselves scatter by 0.1 to 0.3 eV. The shifts of metal–metal bonds in GaSe and InSe had the right sign and were 33% too small, but are too few for a test. No shift at a vacancy or a hydride was checked."], "members": [{"member": "cell 3, site 156", "r²SCAN": 0.0}, {"member": "cell 6, site 149", "r²SCAN": 0.0}]}, {"quantity": "the O 1s shift of a hydroxyl's O at charge 0, with the hole, in eV", "methods_and_checks": ["Plane-wave PAW DFT in VASP 6.6.1, with the potentials In_d, Ga_d_GW, Zn, O and H, at 450 eV, in a periodic amorphous cell of about 72 metal atoms, made self-consistent at the one k-point (¼, ¼, ¼). Each run begins with a rough one in PBEsol, which in a charged cell gives a BRMIX warning, as it starts from neutral atoms. Every run is a single point at a structure that r²SCAN relaxed in our DFT code, in a cell that a learned potential had quenched. A defect's structure is a minimum from a search about one site. It needn't be the lowest there, nor its charge the stable one. The cell has one defect for about 100 O, and a uniform background cancels any charge. Its O are matched to the perfect film's by the least movement, which also names any vacant site, and a distance from the defect is from the nearest of that site and its H. r²SCAN and LAK are meta-GGAs, and HSE06 is a screened hybrid. A shift is a core electron's binding energy, as XPS sees it, less its element's mean in the perfect cell. An initial-state shift has no hole, and is that of the depth of r²SCAN's 1s level, for the metals too. A shift with the hole comes from the cost in total energy of taking an electron from one atom's O 1s, In 3d, Ga 2p or Zn 2p shell and out of the cell, while the valence electrons relax, without spin, and the atoms and the other core electrons are held. That cost less the 1s level's depth is set against its mean over eight O, or two atoms of that metal, drawn at random from the perfect cell, and the difference is added to the initial-state shift. A defect's cell is aligned with the perfect one on the levels of the half of the atoms that lie furthest from the defect. The atoms described are any hydroxyl's O, the nearest metal to any H on metal and, where electrons are trapped, the nearby metal or pair of metals whose spheres gain most s electrons in r²SCAN. Beside an H, those must also match the metals that hold the electrons in our DFT code. If that leaves no O or no metal, the most changed one is added, which is that within 4 Å whose 1s level the defect moves most, up or down. In, Ga and Zn count as bonded to O within 2.65, 2.35 and 2.5 Å, and to H within 2.45, 2.2 and 2.25, and H to O within 1.3. An initial-state shift can have the wrong sign beside a defect: in our first 450 or so defects, r²SCAN's hole added 0.4 to 1.0 eV at a hydroxyl, and took 0.3 to 1.0 eV from a metal with trapped electrons, 0.2 ± 0.1 from a hydride's metal and 0.1 ± 0.2 from an O beside a vacancy. Beside a charged defect that was alone, with no free carriers, the shifts would be roughly 0.2 eV higher for each positive charge and lower for each negative one, which can be 100% of them, and that isn't added. The few drawn atoms leave the zero of the shifts with a hole unsure by about 0.04 eV, or 8% of a shift of 0.5 eV. In five defects' cells, a cutoff of 600 eV or four k-points moved r²SCAN's shifts by at most 0.01 eV, or 2% of their mean size. Between gases, such shifts were within about 5% of those of PySCF with all electrons, though each metal had only two or three gases. No larger cell was tried, and no second code has repeated a film. Against hydroxyls' measured O 1s shifts in eight crystalline hydroxides and oxyhydroxides, r²SCAN's were 14% (0.16 eV) off on average, mostly too small, which passes our bar of 25%. LAK's and HSE06's were 12% off. In amorphous InGaZnO₄, ZnGa₂O₄ and ZnAl₂O₄, seven separations of O 1s from a metal's line, less the same in that metal's own oxide, were 92% (0.23 eV) off in r²SCAN, which misses that bar, though the sources themselves scatter by 0.1 to 0.3 eV. The shifts of metal–metal bonds in GaSe and InSe had the right sign and were 33% too small, but are too few for a test. No shift at a vacancy or a hydride was checked."], "members": [{"member": "cell 3, site 156, O 156 (Zn3)", "r²SCAN": 1.37, "LAK": 1.44, "HSE06": 1.37}, {"member": "cell 6, site 149, O 115 (In2Zn)", "r²SCAN": 1.31, "LAK": 1.4, "HSE06": 1.34}], "agreement": {"margin": 0.05, "all methods": {"on_each_member's_sign": {"agree": 2, "disagree": 0}, "on_each_pair's_order": {"agree": 0, "disagree": 0, "too_close_to_tell": 1}}, "LAK against r²SCAN": {"on_each_member's_sign": {"agree": 2, "disagree": 0}, "on_each_pair's_order": {"agree": 0, "disagree": 0, "too_close_to_tell": 1}, "mean_difference": 0.08, "mean_absolute_difference_as_percent_of_the_mean_size": 6.0, "mean_absolute_difference_in_changes_between_members_as_percent_of_their_mean_size": 33.3}, "HSE06 against r²SCAN": {"on_each_member's_sign": {"agree": 2, "disagree": 0}, "on_each_pair's_order": {"agree": 0, "disagree": 0, "too_close_to_tell": 1}, "mean_difference": 0.015, "mean_absolute_difference_as_percent_of_the_mean_size": 1.1, "mean_absolute_difference_in_changes_between_members_as_percent_of_their_mean_size": 50.0}}}]}